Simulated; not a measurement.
{"formula": "Sc4Ni3Pt2", "space_group": "C2/m", "property": "electric field gradients and quadrupole couplings", "method": {"name": "r²SCAN", "program": "our DFT code", "known_error": "These runs use's own PAW data, which differ from the ground state's."}, "notes": ["The gradients are for atoms at rest. Vzz is the tensor's principal value of largest size. A coupling is the size of eQVzz/h, for the isotope's tabulated quadrupole moment Q (Stone, IAEA, INDC(NDS)-0833, 2021). A site's number counts its element's sites in the structure's order.", "Spin–orbit coupling is left out, which can move the gradients at and beside Pt. In our tests it moved some heavy elements' by next to nothing, and Bi's in Bi₂Se₃ by over half.", "We haven't compared a gradient at Pt with measurement, so the known error doesn't cover it."], "structure": {"cell": {"a": 8.192, "b": 4.748, "c": 8.418, "beta": 116.8}, "sites": [["Sc", "4i", 0.1716, 0, 0.3523], ["Sc", "4i", 0.3935, 0, 0.1314], ["Ni", "2a", 0, 0, 0], ["Ni", "4h", 0, 0.2568, 0.5], ["Pt", "4i", 0.2395, 0, 0.7743]], "relaxed_in": "r²SCAN", "starting_structure": "a calculated one from the Alexandria database"}, "values": {"sites": {"Sc1": {"Vzz_1e21_V_per_m2": -2.12, "asymmetry": 0.24, "isotope": "45Sc", "quadrupole_coupling_size_MHz": 11.3, "highest_NQR_line_MHz": 2.41}, "Sc2": {"Vzz_1e21_V_per_m2": -1.27, "asymmetry": 0.73, "isotope": "45Sc", "quadrupole_coupling_size_MHz": 6.73, "highest_NQR_line_MHz": 1.36}, "Ni1": {"Vzz_1e21_V_per_m2": 3.13, "asymmetry": 0.23, "isotope": "61Ni", "quadrupole_coupling_size_MHz": 12.2, "highest_NQR_line_MHz": 6.18}, "Ni2": {"Vzz_1e21_V_per_m2": 7.84, "asymmetry": 0.29, "isotope": "61Ni", "quadrupole_coupling_size_MHz": 30.7, "highest_NQR_line_MHz": 15.6}, "Pt": {"Vzz_1e21_V_per_m2": 12.3, "asymmetry": 0.66, "Vzz_axis": "at 89° to its shortest bond (to Ni)"}}}, "ground_state": {"method": "r²SCAN", "program": "our DFT code", "energy_above_hull_meV_per_atom": 77, "magnetic_order": "none"}, "notes_on_the_results": {"notes": ["By Löwdin's projections in our DFT code, Pt's d orbitals hold 9.01 electrons, and dxy + dx²−y² − (dxz + dyz)/2 − dz² is −0.06, with z along the axis of Vzz. These counts move charge from anions to cations, so they compare only between sites with like neighbours, and to about 0.03 electron. A positive imbalance makes Vzz more positive, but uneven p orbitals, which aren't counted, often outweigh it.", "The gradient at Pt is what is left of large parts that cancel.", "The gradient at Ni1 and Ni2 is less sure than the known error says. In our repeats of gradients over 0.3 × 10²¹ V/m² that passed our other checks, our DFT code's and VASP's sizes differed by over a quarter at 17 of 48 sites of Ni, against 4% of the sites of most other elements.", "At Sc1, Sc2, Ni1 and Ni2, a coarser mesh of k-points may change the gradient by up to a quarter, or by 0.04 × 10²¹ V/m² where it is small."]}, "run_times": {"this_property": ["Our DFT code, r²SCAN single point with electric field gradients (9 atoms, 2,890 k-points): 93 s on 16 vCPUs (Intel Xeon).", "Our DFT code, r²SCAN single point with electric field gradients on a coarser k-mesh as a check (9 atoms, 1,512 k-points): 3.5 min on 4 vCPUs (Intel Xeon).", "Our DFT code, r²SCAN single point (9 atoms, 605 k-points): 31 s on 16 vCPUs (Intel Xeon).", "Together these used 47 vCPU-minutes."]}}